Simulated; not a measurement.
{"formula": "Cs3LiU2Te6", "space_group": "C2/m", "property": "electric field gradients and quadrupole couplings", "method": {"name": "r²SCAN+rVV10", "program": "dft", "known_error": "In our tests on 74 crystals, none a known magnet or with a U, 83 quadrupole couplings lay typically 10% from the measured ones, but small ones can be far off, and in four salts with nearly degenerate d orbitals Fe's Mössbauer splittings were mostly 1.6 to 3 times too large."}, "notes": ["The gradients are for atoms at rest. Vzz is the tensor's principal value of largest size. A coupling is the size of eQVzz/h, for the isotope's tabulated quadrupole moment Q (Stone, IAEA, INDC(NDS)-0833, 2021). A site's number counts its element's sites in the structure's order.", "Spin–orbit coupling is left out, which can move the gradients at and beside U and Te. In our tests it moved some heavy elements' by next to nothing, and Bi's in Bi₂Se₃ by over half.", "The gradients are those of the magnetic state, whose order, uneven filling of the orbitals or slight distortion can give a site a gradient or an asymmetry that the structure's symmetry forbids. Where it makes a site's atoms differ, the largest is given. An NQR line leaves out the hyperfine field of that order, which would split it.", "The remaining notes are on the crystal's structure and ground state.", "A partly filled 5f shell has several states in r²SCAN, and a calculation can end in one that is up to 0.1 eV per atom above the lowest, with another gap and another ranking of the magnetic orders. In our tests, r²SCAN's volumes for metals with moments on uranium ran from 4% too small to 7% too large.", "DFT can miss strong correlation in the 5f bands of uranium, so the real states at the Fermi level may be quite different.", "r²SCAN+rVV10 can give a metal moments that are too large, or that the real one lacks, and can choose the wrong order."], "caution": "Some of these results are doubtful; see the notes after them.", "structure": {"cell": {"a": 7.842, "b": 13.592, "c": 9.202, "beta": 106.29}, "sites": [["Cs", "2a", 0, 0, 0], ["Cs", "4g", 0, 0.341, 0], ["Li", "2d", 0, 0.5, 0.5], ["U", "4h", 0, 0.1671, 0.5], ["Te", "4i", 0.2202, 0, 0.6863], ["Te", "8j", 0.2361, 0.3271, 0.6921]], "relaxed_in": "r²SCAN+rVV10", "starting_structure": "a calculated one from the Alexandria database"}, "values": {"sites": {"Cs1": {"Vzz_1e21_V_per_m2": -11.0, "asymmetry": 0.09, "isotope": "133Cs", "quadrupole_coupling_size_MHz": 0.912, "highest_NQR_line_MHz": 0.195}, "Cs2": {"Vzz_1e21_V_per_m2": -10.8, "asymmetry": 0.02, "isotope": "133Cs", "quadrupole_coupling_size_MHz": 0.898, "highest_NQR_line_MHz": 0.192}, "Li": {"Vzz_1e21_V_per_m2": 0.01}, "U": {"Vzz_1e21_V_per_m2": null}, "Te1": {"Vzz_1e21_V_per_m2": -2.62, "asymmetry": 0.89}, "Te2": {"Vzz_1e21_V_per_m2": -1.94, "asymmetry": 0.93}}}, "ground_state": {"method": "r²SCAN+rVV10", "program": "dft", "energy_above_hull_meV_per_atom": 27, "magnetic_order": "ferromagnetic", "kind_of_order_is_decided_in_this_method": false}, "notes_on_the_results": {"notes": ["In 10²¹ V/m², Vzz comes out as −2.67 (asymmetry 0.29) at U. That isn't given as a value, since the f shell may be partly filled, and this calculation can't be relied on for which of its orbitals are filled.", "At Cs1, Cs2, Te1 and Te2, a coarser mesh of k-points may change the gradient by up to a quarter, or by 0.04 × 10²¹ V/m² where it is small.", "At Li the asymmetry comes out as 0.81, with Vzz at 74° to its shortest bond (to Te), and 7Li's coupling and highest NQR line as 0.014 and 0.008 MHz. Only Vzz is given as a value, and it shows only that the gradient is near zero, since in a metal so small a one may be mostly the k-mesh's noise.", "Where the asymmetry is near 1, Vzz's sign and axis say little.", "The remaining notes are on the crystal's structure and ground state.", "The ground state's moments on uranium are the spins alone, without the orbital moments that spin–orbit coupling brings. The real moments on uranium, and their order, may be quite different, and in many such metals they vanish.", "The magnetic order is undecided, since the states that were compared may fill their orbitals differently.", "The gap depends on the magnetic order: on the k-points of the final runs in r²SCAN+rVV10, an order with opposed spins at +10.7 meV per U has a gap of about 0.4 eV, where the given order has none.", "Spin–orbit coupling takes the ground state's density of states at the Fermi level from 0.21 to 0.39 per eV per atom."]}, "run_times": {"this_property": ["r²SCAN+rVV10 single point with electric field gradients, 2 runs (12 atoms, spin-polarised): 3.1 min (245 k-points) and 4.3 min (448 k-points) on 16 vCPUs (Intel Xeon)."]}}